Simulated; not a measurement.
{"formula": "ZnTe", "space_group": "F-43m", "property": "point defect", "of": {"defect": "Te on Zn's site"}, "method": {"name": "HSE06 supercell at one k-point, with the atoms relaxed from where r²SCAN+rVV10 left them after a search in PBEsol, and corrected for its size, with r²SCAN+rVV10's changes of energy in a larger supercell of 128 atoms", "program": "VASP 6.6.1, with our DFT code for the band gap and the permittivities, and pydefect 0.10.1 for the correction", "known_error": "This sort of defect wasn't checked systematically, but donors' levels deeper than 0.1 eV were 0.3 eV from measured ones on average, and anion vacancies' 0.5 eV; those tests had no larger supercell and no relaxation in the hybrid."}, "notes": ["Charges from +4 to −2 were calculated, in a supercell of 54 atoms whose images lie 12.9 Å apart. There, at one mean-value k-point, away from Γ, VASP relaxed 26 defect structures with PBEsol, and then, with r²SCAN+rVV10, the best at each charge that the defect held. A relaxation stops, often at its first step in the second functional, once it is predicted to gain under 4 meV more in the first or 8 meV in the second, and that gain is counted. One that runs out of steps may have up to 50 meV left. The size correction (after Kumagai and Oba) uses a static permittivity of 10.3.", "Only the nearest neighbours are listed, so longer bonds may be left out.", "The remaining notes are on the crystal's structure and ground state.", "The gap in r²SCAN+rVV10 is typically 20 to 30% too narrow, by our tests.", "With spin–orbit coupling a gap in r²SCAN+rVV10 is usually too narrow, so it needn't be nearer the real one than the gap without."], "caution": "Some of these results are doubtful; see the notes after them.", "structure": {"cell": {"a": 6.082}, "sites": [["Zn", "4a", 0, 0, 0], ["Te", "4c", 0.25, 0.25, 0.25]], "relaxed_in": "r²SCAN+rVV10", "starting_structure": "a measured one from the Crystallography Open Database"}, "values": {"host_band_gap_eV": 2.32, "stable_charges": [2, 1, 0, -2], "further_charges_may_be_stable": true, "transition_levels": [{"charges": "+2/+1", "above_valence_band_eV": 0.22, "below_conduction_band_eV": 2.1}, {"charges": "+1/0", "above_valence_band_eV": 0.55, "below_conduction_band_eV": 1.77}, {"charges": "0/-2", "above_valence_band_eV": 1.53, "below_conduction_band_eV": 0.79}]}, "ground_state": {"method": "r²SCAN+rVV10", "program": "our DFT code", "energy_above_hull_meV_per_atom": 0, "magnetic_order": "none"}, "notes_on_the_results": {"notes": ["VASP then relaxed the perfect cell and five of the defect's structures in HSE06, on the same lattice but without dispersion forces. The perfect cell's atoms hardly moved. The valence-band top is the perfect cell's highest level, moved by r²SCAN's step from its k-point to the true top, and the gap of 2.3 eV is HSE06's by our DFT code. These values leave out spin–orbit coupling, which narrows the ground state's gap by 0.28 eV.", "With r²SCAN+rVV10, VASP also relaxed the states that are stable or nearly so in a larger supercell, of 128 atoms whose images lie 17.2 Å apart, and corrected them likewise. That changed their energies by +0.08 eV at +2, +0.13 eV at +1, +0.06 eV at 0, +0.26 eV at −1 and +0.28 eV at −2. HSE06 wasn't run in that cell, and its energies at those charges are given the same changes. A still larger cell might move a level by up to as much again, either way.", "As the Fermi level rises through the gap, the defect's charge goes from +2 to +1, then 0, then −2. (+2/+1) lies 0.22 eV above the valence-band top and 2.10 eV below the conduction-band bottom. (+1/0) lies 0.55 eV above the valence-band top and 1.77 eV below the conduction-band bottom. (0/−2) lies 1.53 eV above the valence-band top and 0.79 eV below the conduction-band bottom. It takes more than one electron at once, but there the charge −1 lies 0.01 eV higher, so near that a negative U isn't shown.", "Counting from the valence-band top, the study from r²SCAN+rVV10's energies, in the same gap, has (+2/+1) at 0.16 eV; (+1/0) at 0.58 eV; (0/−1) at 1.42 eV; (−1/−2) at 1.50 eV.", "At a charge of +2, it has 4 Te at 2.84 to 2.96 Å, where Zn had 4 Te at 2.63 Å. At a charge of +1, with one unpaired electron and 82% of the atoms' spin on two Te, it has 4 Te at 2.84 to 3.30 Å, where Zn had 4 Te at 2.63 Å, and lies 0.8 Å off the site. At a charge of 0, it has 3 Te at 2.80 to 2.89 Å, where Zn had 4 Te at 2.63 Å, and lies 1.1 Å off the site. At a charge of −2, it has 2 Zn at 2.71 Å and 2 Te at 2.84 to 2.98 Å, where Zn had 4 Te at 2.63 Å, and lies 1.7 Å off the site, and one Te atom has moved 1.5 Å away from the defect's site.", "The defect's own relaxation in HSE06 gained 0.04 eV at +2, 0.02 eV at +1, 0.01 eV at 0, 0.01 eV at −1 and 0.02 eV at −2.", "The following capture's numbers are only for information, and aren't settled, since one of its two states isn't counted as stable. At a charge of −2 the defect can capture a hole from the valence-band top, which frees 1.52 eV. The atoms then move, by 16.8 amu^½ Å in mass-weighted distance, and give 0.44 eV to phonons, so the emission peaks at 1.09 eV. Of that relaxation, 0.03 eV is the correction for the cell's size, mostly for the ions' polarisation beyond it. The motion and its forces are only those within the cell. By the forces that set off that motion, the phonons' mean energy is 11 meV, and so the Huang–Rhys factor is 40. That makes the band 0.16 eV wide at half its height in the cold, and 0.36 eV at 300 K. The two states' parabolas cross 0.68 eV up, which is the classical barrier to capture without light. Any error in HSE06's gap passes into these energies. This capture is at the level (−1/−2), 1.52 eV above the valence-band top and 0.80 eV below the conduction-band bottom. That isn't among the levels above, since the state at a charge of −1 misses being stable by 0.01 eV where it comes nearest. In that state, with one unpaired electron and 62% of the atoms' spin on one Te, it has 3 Te at 2.84 to 3.34 Å, where Zn had 4 Te at 2.63 Å, and lies 1.5 Å off the site, and 2 Te atoms have moved 0.7 Å away from the defect's site.", "That near the valence-band top, and at so high a charge, (+2/+1) may not lie in the gap at all, given the error of the correction for the cell's size."]}, "run_times": {"this_property": ["Our DFT code, r²SCAN single point, 2 runs (2 atoms): 4 s (6×6×6 k-mesh) and 5 s (9×9×9 k-mesh) on 4 vCPUs (AMD EPYC).", "Our DFT code, r²SCAN single point with band energies, 3 runs (2 atoms): from 3 s (6×6×6 k-mesh, bands at 9 k-points) to 4 s (6×6×6 k-mesh, bands at 45 k-points) on 4 vCPUs (AMD EPYC), summing to 10 s.", "Our DFT code, HSE06 single point with band energies (2 atoms, 6×6×6 k-mesh, bands at 3 k-points): 14 s on 16 vCPUs (AMD EPYC).", "Our DFT code, r²SCAN DFPT Γ-point phonons, permittivity and Born charges with their ground state (2 atoms, 7×7×7 k-mesh, 7×7×7 k-mesh for the density and further k-points of its own for the field's response): 13 s on 4 vCPUs (AMD EPYC).", "pydefect, finite-size charge corrections, 34 runs: 1 to 4 s each on 4 vCPUs, summing to 85 s.", "Its runs, timed or not, include those on the perfect crystal, and the semilocal search for the defect's structures."]}}